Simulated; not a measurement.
{"defect": "a vacancy of O", "passivant": "2 H", "place": "1.8 Å into the orthorhombic Hf₀.₅Zr₀.₅O₂ from interface 1, orthorhombic Hf₀.₅Zr₀.₅O₂(100) under amorphous SiO₂", "stack": "orthorhombic Hf₀.₅Zr₀.₅O₂(100) on amorphous SiO₂", "series": ["the passivants of one O vacancy (at O121, a vacancy of O) in a stack of orthorhombic Hf₀.₅Zr₀.₅O₂(100) on amorphous SiO₂, by the passivant", "2 H at the O vacancy of orthorhombic Hf₀.₅Zr₀.₅O₂ in a stack of orthorhombic Hf₀.₅Zr₀.₅O₂(100) on amorphous SiO₂, by its depth at interface 1, orthorhombic Hf₀.₅Zr₀.₅O₂(100) under amorphous SiO₂"], "model": "The clean cell has 261 atoms and is 11.3 × 11.3 Å in the plane. It repeats 13 Å of orthorhombic Hf₀.₅Zr₀.₅O₂ and 13 Å of amorphous SiO₂, with no vacuum. The periodic stack has 13 Å of orthorhombic Hf₀.₅Zr₀.₅O₂(100), at its own lattice, and 13 Å of amorphous SiO₂, with two abrupt interfaces and no hydrogen. The crystal's longest axis is normal to the interfaces, so it is polarised along them, and not across them. The glass was melted and quenched between the crystal's faces, with springs to keep the crystal whole, on the learned potential NEP89, and then annealed on the learned potential PET-MAD, while a restraint kept the layers from polarising along the normal. This one was chosen from 8 that r²SCAN relaxed, by their energies, gaps, built-in fields and odd coordinations. It was made with Hf, of which Zr then replaced half, in an ordered pattern. r²SCAN aged it by keeping whichever of 252 local disturbances lowered it, and relaxed its atoms and its period. It is one model of many possible local structures.", "method": "Plane-wave PAW DFT in our DFT code, with waves that fade out about a cutoff of 510 eV and end at 561, the one k-point (¼, ¼, ¼) and 0.01 eV of Gaussian smearing. The meta-GGA r²SCAN and the screened hybrid HSE06 each relaxed all the atoms, at a fixed lattice. The learned potential PET-MAD, which knows no charge, relaxed 36 starts of the bare defect and 58 with the passivant, and proposed their forms. Rough neutral single points, and then the relaxed states' orbitals, suggested which charges could be stable with the Fermi level between about -0.2 and 5.8 eV on HSE06's scale below. No charge past ±4 was tried, nor past ±2 in a cell that differs from the clean one only by an O atom or an added H. r²SCAN relaxed the likeliest forms, and any that were built by rule, with the charge +2, +1, 0, −1 or −2 when bare and +4, +3, +2, +1, 0, −1 or −2 with the passivant. In each charge that the bare defect or the passivated one held, it also relaxed any new form among the lowest two that another learned potential found from those forms and 32 or more distortions. For the bare and the passivated defect that search had two rounds, whose starts and forms are counted together, repeats included. The second had more and other distortions, and handed up to twice as many forms to r²SCAN. HSE06 relaxed the lowest of them, and further starts. Each charge's lowest state was then solved again with a free spin and a search for lower electronic states. A charge counts only if it stays at the defect, and its periodic images are removed by this study's own solution of Komsa and Pasquarello's model for layered dielectrics. The single points are only of the charges that HSE06 holds. So small a cell can't show a shallow level. A layer's band edges are calculated apart, in the same functional on a k-mesh, and lined up by the potential at its inner atoms. They are the bulk material's, and lack a thin layer's confinement, though a monolayer's are those of the lone sheet. A crystal's have r²SCAN's shift from spin–orbit coupling, which nothing else has, and a glass's lie in the tails of its bands. No energy has vibrations or temperature.", "known_errors": "Against 10 measured activation energies of H₂'s reaction with dangling bonds and of the H's loss, with zero-point terms, HSE06 was 0.35 eV off on average (16% of their size). That missed our marks, but beat predicting no change between like cases. The others' mean misses were: HISS 0.36 eV (17%), r²SCAN 0.39 eV (18%). At the Si and Ge of a channel, its barriers counted from H₂ in the gas were on average 0.33 eV too low (21%), and its energies to free an H atom 0.48 eV too high (18%). Some of the measured barriers count from H₂ dissolved in the oxide, which could move that first error by 0.1 eV (6%) either way. Those are all in Si, SiGe, SiC or SiO₂, and no other material's, passivant's or step's energy was checked. r²SCAN's anharmonic X–H stretches were on average 2.6% from 12 measured ones, some of them on free surfaces. That failed our check, as it did no better between like cases than predicting no change. Against 10 measured levels of dangling bonds at Si and SiC under SiO₂, HSE06 was 0.58 eV off on average (28% of the gap). That failed our check, as it did no better between like cases than predicting no change. On Si its +1/0 levels were on average 0.31 eV too low (28%), and its 0/−1 levels 0.13 eV too high (12%). On SiC those of a C adatom over a second-layer C, which may not be the measured centre, were 2.01 eV too high (62%). Against 46 measured levels of main-group defects in bulk crystals, placed in the middle of such stacks' channels, HSE06 gave a value for 43, and was 0.13 eV off on average (7% of the gap). That missed our marks, but beat predicting no change between like cases. Against 24 measured levels of transition metals placed likewise, HSE06 was 0.18 eV off on average (13% of the gap). That passed our check. Against 9 measured levels in insulators, which are less surely assigned, HSE06 gave a value for 7, and was 0.54 eV off on average (8% of the insulator's calculated gap), mostly too low. That missed our marks, but beat predicting no change between like cases. Against 36 measured valence offsets at insulators, HSE06 was 0.73 eV off on average (36% of their size), mostly too low. That missed our marks, but beat predicting no change between like cases. HSE06's isotropic hyperfine couplings were a median of 22% from 9 measured ones. That missed our marks, but beat predicting no change between like cases. A 4×4 k-mesh moved r²SCAN's formation energies of seven defects by up to 0.03 eV (about 1%) in a stack on Si that is 12 Å wide, and a Si vacancy's by 0.18 eV (about 5%) in one of 11 Å. The search for forms had one round unless the method says two, and it can miss a lower one, above all in a glass. After one round, a harder search put some charge over 0.1 eV lower in r²SCAN in 18 of 70 random defects, by 0.55 eV on average (19% of those formation energies) and up to 1.3. After two, a third round did so in 8 of 50 others, by 0.47 eV on average (23% of those formation energies) and up to 1.0. A state with fewer than two unpaired electrons had our DFT code's light search for lower electronic states, and its standard one lowered none of 180 such states. In 139 defects, VASP's r²SCAN levels on the same structures differed by 0.02 eV on average (0.8% of the first layer's HSE06 gap). In 73 cases drawn at random, a wider search from another seed found a passivated form over 0.1 eV lower in r²SCAN for 21, by up to 3.44 eV (74% of its binding energy). In 69 cases, VASP's r²SCAN binding energy on the same structures differed by 0.03 eV on average (0.5%).", "notes": ["In HSE06's charge +4 the passivant has left the vacancy's neighbours, and bonds only to O83 and O135. The vacancy has itself moved or spread, so that charge's energies and levels include a rearrangement, which the bare defect's may lack. ", "The lone interstitial: In HSE06's charge +1 it brings the new bond O94–H262. In HSE06's charge −1 it brings the new bonds Hf30–H262, Zr34–H262 and Hf40–O55.", "Where a charge has rebonded, that goes into its binding and reaction energies too.", "Bare: In HSE06's charge +2 every held start rebonded, so that the defect left the site at which it was made, or spread into the glass. A level to a charge that stayed includes that rearrangement, which needn't be undone when the carrier returns.", "Bare: At a level outside the gap of orthorhombic Hf₀.₅Zr₀.₅O₂, one of the two charges would in time give its carrier to those bands. It stays at the defect here, since this thin cell's gap is wider or its own atoms hold it.", "With the passivant: In HSE06's charge +4 every held start rebonded, so that the defect left the site at which it was made, or spread into the glass. A level to a charge that stayed includes that rearrangement, which needn't be undone when the carrier returns.", "With the passivant: In r²SCAN charge +2 lies 1.94 eV lower, by its relaxation alone, once the defect has moved to a site nearby, which isn't counted here.", "The interstitial H that some binding energies count from isn't at the named place in every charge. In HSE06 its charge +1 lies 4.1 Å into the orthorhombic Hf₀.₅Zr₀.₅O₂."], "conventions": "Edges, levels and orbitals count from each functional's own valence edge of orthorhombic Hf₀.₅Zr₀.₅O₂, where that layer comes nearest to the bare defect, though a lone interstitial inside that layer counts from the edge at its own place. A built-in field makes that edge vary with depth, which moves any energy that changes the charge. A binding energy is what it takes to remove the passivant, and a reaction energy is negative where passivation gives energy off. An energy at an edge or at mid-gap has the Fermi level there in orthorhombic Hf₀.₅Zr₀.₅O₂, and each defect in its lowest held charge. Atoms keep their numbers in the clean stack, added ones follow those, and z runs across the layers. Each near atom is at its periodic image nearest the defect, so a bond may cross the cell's edge. An IAO charge is an atom's charge in our DFT code's intrinsic atomic orbitals.", "band_edges_eV": {"HSE06": {"orthorhombic Hf₀.₅Zr₀.₅O₂": {"valence": 0.0, "conduction": 5.57}, "amorphous SiO₂": {"valence": -0.59, "conduction": 6.88}}, "HISS": {"orthorhombic Hf₀.₅Zr₀.₅O₂": {"valence": 0.0, "conduction": 6.44}, "amorphous SiO₂": {"valence": -0.64, "conduction": 7.9}}, "TASK": {"orthorhombic Hf₀.₅Zr₀.₅O₂": {"valence": 0.0, "conduction": 5.2}, "amorphous SiO₂": {"valence": -0.59, "conduction": 7.91}}, "r²SCAN": {"orthorhombic Hf₀.₅Zr₀.₅O₂": {"valence": 0.0, "conduction": 4.45}, "amorphous SiO₂": {"valence": -0.5, "conduction": 5.86}}, "G₀W₀ from HSE06, in the bulk crystal, on HSE06's scale, with no like correction to the defect's levels": {"known_error": "G₀W₀'s edges aren't shown to be better than the hybrids'. It has no vertex terms or vibrations, its gap of Si is 1.41 eV, or 26% over the 1.12 measured at room temperature, and a start from r²SCAN made seven crystals' gaps 6 to 15% narrower.", "orthorhombic Hf₀.₅Zr₀.₅O₂": {"valence": -0.77, "conduction": 5.62}}}, "binding_energy_eV": {"against 2 free H atoms": {"with both in charge +1": {"HSE06": 3.69, "HISS": 3.7, "r²SCAN": 3.91}, "with both in charge 0": {"HSE06": 5.92, "HISS": 6.04, "r²SCAN": 6.22}, "with both in charge −1": {"HSE06": 6.05, "HISS": 6.23, "r²SCAN": 6.3}, "with both in charge −2": {"HSE06": 5.95, "HISS": 6.09, "r²SCAN": 6.2}, "at the valence edge": {"HSE06": 10.27, "HISS": 11.5, "r²SCAN": 8.8}, "at mid-gap": {"HISS": 5.05, "r²SCAN": 4.35}, "at the conduction edge": {"HSE06": 5.95, "HISS": 6.09, "r²SCAN": 6.2}}, "against 2 separate atoms of interstitial H, as found at one place 6.2 Å into the orthorhombic Hf₀.₅Zr₀.₅O₂": {"at the conduction edge, where HSE06 gives that the charge −1": {"HSE06": 0.33, "r²SCAN": 0.97}}}, "effect on the gap of orthorhombic Hf₀.₅Zr₀.₅O₂": {"bare, it has a deep level in the gap, with a charge that has rebonded; with the passivant, it has a deep level in the gap, with a charge that has rebonded, but in charge +4 the passivant has left the vacancy": ["HSE06", "HISS", "TASK", "r²SCAN"]}, "lowest_held_charges_as_the_Fermi_level_rises_through_that_gap": {"bare": {"HSE06": ["+2", "0", "−2"], "HISS": ["+2", "0", "−2"], "TASK": ["+2", "0", "−2"], "r²SCAN": ["+2", "0", "−2"]}, "passivated": {"HSE06": ["+4", "0", "−2"], "HISS": ["+4", "0", "−1", "−2"], "TASK": ["+4", "0", "−1", "−2"], "r²SCAN": ["+4", "0", "−2"]}}, "charge_transition_levels_eV": {"bare": {"+2/+1, which are never the lowest together in HSE06": {"HSE06": 5.91, "HISS": 6.71, "TASK": 5.52, "r²SCAN": 5.08}, "+2/0": {"HSE06": 4.95, "HISS": 5.69, "TASK": 4.54, "r²SCAN": 4.2}, "+1/0, which are never the lowest together in HSE06": {"HSE06": 3.99, "HISS": 4.67, "TASK": 3.56, "r²SCAN": 3.32}, "0/−1, which are never the lowest together in HSE06": {"HSE06": 5.26, "HISS": 5.96, "TASK": 4.94, "r²SCAN": 4.43}, "0/−2": {"HSE06": 5.14, "HISS": 5.91, "TASK": 4.82, "r²SCAN": 4.33}, "−1/−2, which are never the lowest together in HSE06": {"HSE06": 5.03, "HISS": 5.87, "TASK": 4.69, "r²SCAN": 4.23}}}, "agreement_of_the_functionals": {"spread_of_the_binding_energy_at_mid-gap": "0.70 eV, or 15% of HSE06's binding energy", "all_give_the_reaction_with_the_elements_one_sign": false}, "bare_at_mid-gap_in_HSE06": [{"charge": "+2", "net_spin_moment_mu_B": 0, "atoms": [{"atom": "Hf46", "bonds_angstrom": {"O225": 1.977, "O243": 1.981, "O117": 2.012, "O233": 2.114, "O103": 2.19, "O98": 2.308}, "iao_charge": 1.57, "iao_charge_in_the_clean_stack": 1.56}, {"atom": "Zr41", "bonds_angstrom": {"O120": 2.094, "O243": 2.097, "O92": 2.111, "O214": 2.117, "O107": 2.152, "O190": 2.187, "O241": 2.348}, "iao_charge": 1.64, "iao_charge_in_the_clean_stack": 1.62}, {"atom": "Hf37", "bonds_angstrom": {"O83": 2.06, "O80": 2.093, "O107": 2.143, "O66": 2.185, "O118": 2.213, "O98": 2.215, "O243": 2.224}, "iao_charge": 1.56, "iao_charge_in_the_clean_stack": 1.55}, {"atom": "Zr42", "bonds_angstrom": {"O106": 2.013, "O118": 2.07, "O130": 2.119, "O132": 2.156, "O98": 2.215, "O197": 2.311}, "iao_charge": 1.69, "iao_charge_in_the_clean_stack": 1.64}, {"atom": "O243", "bonds_angstrom": {"Hf46": 1.981, "Zr41": 2.097, "Hf37": 2.224}, "bond_angles_degrees": [103.4, 108.0, 142.8], "iao_charge": -0.78, "iao_charge_in_the_clean_stack": -0.7}, {"atom": "Zr45", "bonds_angstrom": {"O137": 1.909, "O127": 2.049, "O100": 2.081, "O117": 2.113, "O134": 2.124, "O101": 2.263}, "iao_charge": 1.6, "iao_charge_in_the_clean_stack": 1.57}, {"atom": "O225", "bonds_angstrom": {"Si177": 1.63, "Hf46": 1.977}, "bond_angles_degrees": [135.4], "iao_charge": -0.84, "iao_charge_in_the_clean_stack": -0.86}], "distances_across_the_defect_angstrom": {"Zr41–Hf37": 3.39, "Hf46–Hf37": 3.4, "Hf46–Zr41": 3.87}, "new_bonds_angstrom": {"Zr31–O130": 2.75, "Hf37–O243": 2.22, "Zr41–O243": 2.1, "Hf48–O250": 2.81}, "broken_bonds_angstrom": {"Zr42–O243": 3.59, "Zr45–O225": 3.63}, "largest_move_of_a_host_atom_angstrom": {"within 5 Å": 2.9, "beyond": 0.99}, "included_correction_for_periodic_images_eV": 0.12}], "passivated_in_HSE06": [{"charge": "+4", "net_spin_moment_mu_B": 0, "atoms": [{"atom": "H262", "bonds_angstrom": {"O83": 0.965}, "iao_charge": 0.35}, {"atom": "H263", "bonds_angstrom": {"O135": 0.961}, "iao_charge": 0.43}, {"atom": "Hf46", "bonds_angstrom": {"O225": 1.967, "O117": 1.983, "O243": 2.011, "O233": 2.116, "O103": 2.249, "O98": 2.258}, "iao_charge": 1.57, "iao_charge_in_the_clean_stack": 1.56}, {"atom": "Zr41", "bonds_angstrom": {"O243": 2.058, "O92": 2.109, "O120": 2.109, "O214": 2.15, "O107": 2.157, "O190": 2.21, "O241": 2.395}, "iao_charge": 1.66, "iao_charge_in_the_clean_stack": 1.62}, {"atom": "Hf37", "bonds_angstrom": {"O80": 2.068, "O118": 2.092, "O107": 2.097, "O66": 2.19, "O83": 2.194, "O98": 2.223, "O243": 2.259}, "iao_charge": 1.57, "iao_charge_in_the_clean_stack": 1.55}, {"atom": "Zr25", "bonds_angstrom": {"O55": 2.033, "O88": 2.068, "O53": 2.083, "O65": 2.085, "O67": 2.137, "O78": 2.232}, "iao_charge": 1.62, "iao_charge_in_the_clean_stack": 1.61}, {"atom": "O79", "bonds_angstrom": {"Hf40": 2.027, "Zr31": 2.131, "Hf26": 2.222}, "bond_angles_degrees": [108.3, 113.7, 128.5], "iao_charge": -0.8, "iao_charge_in_the_clean_stack": -0.78}, {"atom": "Zr31", "bonds_angstrom": {"O51": 2.05, "O81": 2.071, "O101": 2.089, "O79": 2.131, "O67": 2.285, "O98": 2.289, "O130": 2.305}, "iao_charge": 1.63, "iao_charge_in_the_clean_stack": 1.62}], "distances_across_the_defect_angstrom": {"Zr41–Hf37": 3.37, "Hf46–Hf37": 3.5, "Hf46–Zr41": 3.87}, "new_bonds_angstrom": {"Zr31–O130": 2.3, "Hf37–O243": 2.26, "Zr41–O243": 2.06, "Zr42–O199": 2.44, "Hf48–O250": 2.56, "O83–H262": 0.96, "O135–H263": 0.96}, "broken_bonds_angstrom": {"Zr25–O79": 2.86, "Zr31–O117": 3.02, "Zr42–O243": 3.71, "Zr45–O225": 3.71}, "largest_move_of_a_host_atom_angstrom": {"within 5 Å": 2.96, "beyond": 0.8}, "localised_orbitals": [{"eV": 5.28, "spin": "both", "filling": 0.0, "share_on_the_near_atoms": 0.37, "largest_shares": {"Zr41": 0.21, "Zr44": 0.05, "Zr32": 0.04, "Zr43": 0.04}}], "near_atoms_angstrom": {"O243": [-0.1, 0.08, -0.65], "Hf46": [0.99, -1.56, -0.3], "Zr41": [-0.16, 2.13, -0.42], "O214": [1.72, 1.8, 0.56], "O233": [2.6, -0.7, 0.79], "O225": [0.21, -2.5, 1.25], "O98": [-0.71, -2.19, -1.64], "Hf37": [-1.45, -0.25, -2.43], "O107": [-1.97, 1.52, -1.43], "O241": [-1.82, 1.93, 1.29], "Si169": [2.48, 0.73, 1.52], "O92": [1.1, 2.08, -2.11], "O103": [2.61, -0.98, -1.74], "H262": [0.76, -1.36, -2.94], "O118": [-3.03, -0.87, -1.19], "O83": [0.5, -0.55, -3.38], "O254": [1.83, 0.64, 2.92], "O117": [1.83, -3.22, -1.01], "Zr35": [2.36, 0.68, -3.02], "O190": [-0.31, 3.8, 1.01], "Si165": [-1.34, 3.25, 2.19], "O120": [-0.78, 3.77, -1.6], "O66": [-1.55, 1.13, -4.12], "Si162": [1.71, -0.29, 4.25], "O210": [0.15, -0.38, 4.58], "O80": [-2.74, -1.1, -3.81], "H263": [1.99, 3.81, 2.31], "Zr31": [-0.3, -3.97, -3.02], "O130": [-1.87, -4.42, -1.4], "Hf40": [3.24, -2.79, -2.66], "O135": [2.79, 3.88, 1.79], "O79": [1.57, -3.21, -3.73], "O51": [-0.69, -2.79, -4.65], "Hf26": [1.16, -1.75, -5.35], "O101": [0.5, -5.45, -1.78], "O81": [-1.81, -5.19, -3.73], "O67": [0.59, -5.62, -4.33], "O65": [1.46, -3.36, -6.54], "O53": [2.25, 4.16, -6.24], "O55": [3.92, -5.04, -4.78], "Zr25": [2.14, -5.17, -5.74], "O78": [0.31, -5.62, -6.94], "O88": [3.29, -4.91, -7.43]}}, {"charge": "+2", "net_spin_moment_mu_B": 0, "atoms": [{"atom": "H262", "bonds_angstrom": {"O98": 0.968}, "iao_charge": 0.36}, {"atom": "H263", "bonds_angstrom": {"Hf46": 2.129, "Zr41": 2.223, "Hf37": 2.342}, "bond_angles_degrees": [100.3, 115.7, 143.9], "iao_charge": -0.37}, {"atom": "Hf46", "bonds_angstrom": {"O243": 1.925, "O117": 1.989, "O225": 2.004, "O233": 2.056, "H263": 2.129, "O103": 2.323}, "iao_charge": 1.52, "iao_charge_in_the_clean_stack": 1.56}, {"atom": "Zr41", "bonds_angstrom": {"O120": 2.063, "O92": 2.094, "O107": 2.094, "O190": 2.097, "O214": 2.098, "H263": 2.223, "O241": 2.323}, "iao_charge": 1.59, "iao_charge_in_the_clean_stack": 1.62}, {"atom": "Hf37", "bonds_angstrom": {"O83": 2.021, "O80": 2.056, "O107": 2.09, "O66": 2.099, "O118": 2.223, "O98": 2.248, "H263": 2.342}, "iao_charge": 1.51, "iao_charge_in_the_clean_stack": 1.55}, {"atom": "O98", "bonds_angstrom": {"H262": 0.968, "Zr31": 2.215, "Hf37": 2.248, "Zr42": 2.394}, "bond_angles_degrees": [85.0, 92.9, 102.0, 103.4, 128.0, 128.7], "iao_charge": -0.76, "iao_charge_in_the_clean_stack": -0.81}], "distances_across_the_defect_angstrom": {"Zr41–Hf37": 3.51, "Hf46–Hf37": 3.79, "Hf46–Zr41": 4.14}, "new_bonds_angstrom": {"Hf37–H263": 2.34, "Zr41–H263": 2.22, "Hf46–H263": 2.13, "O98–H262": 0.97}, "broken_bonds_angstrom": {"Hf46–O98": 3.16}, "largest_move_of_a_host_atom_angstrom": {"within 5 Å": 0.44, "beyond": 0.09}, "localised_orbitals": [{"eV": 5.32, "spin": "both", "filling": 0.0, "share_on_the_near_atoms": 0.51, "largest_shares": {"Zr41": 0.29, "H263": 0.06, "Zr35": 0.05}}], "included_correction_for_periodic_images_eV": 0.07}, {"charge": "+1", "net_spin_moment_mu_B": 1, "atoms": [{"atom": "H262", "bonds_angstrom": {"Zr41": 2.148}, "iao_charge": -0.09}, {"atom": "H263", "bonds_angstrom": {"Hf46": 2.082, "Hf37": 2.417}, "bond_angles_degrees": [107.0]}, {"atom": "Hf46", "bonds_angstrom": {"O243": 1.923, "O117": 1.992, "O225": 2.047, "H263": 2.082, "O233": 2.108, "O98": 2.403, "O103": 2.546}, "iao_charge": 1.47, "iao_charge_in_the_clean_stack": 1.56}, {"atom": "Zr41", "bonds_angstrom": {"O120": 2.069, "O214": 2.082, "O107": 2.085, "O190": 2.103, "O92": 2.115, "H262": 2.148, "O241": 2.404}, "iao_charge": 1.53, "iao_charge_in_the_clean_stack": 1.62}, {"atom": "Hf37", "bonds_angstrom": {"O80": 2.024, "O83": 2.044, "O98": 2.082, "O107": 2.133, "O66": 2.184, "O118": 2.219, "H263": 2.417}, "iao_charge": 1.5, "iao_charge_in_the_clean_stack": 1.55}], "distances_across_the_defect_angstrom": {"Hf46–Hf37": 3.62, "Zr41–Hf37": 3.63, "Hf46–Zr41": 4.17}, "new_bonds_angstrom": {"Hf37–H263": 2.42, "Zr41–H262": 2.15, "Hf46–H263": 2.08}, "largest_move_of_a_host_atom_angstrom": {"within 5 Å": 0.22}, "hirshfeld_spins": {"H262": 0.25, "H263": 0.16, "Zr41": 0.13, "Hf46": 0.11}, "hyperfine_couplings_MHz": [{"atom": "H262", "isotope": "H-1", "isotropic": 617.9, "principal_values": [608.4, 616.4, 628.8]}, {"atom": "H263", "isotope": "H-1", "isotropic": 276.4, "principal_values": [262.4, 266.7, 300.0]}, {"atom": "O241", "isotope": "O-17", "isotropic": -32.0, "principal_values": [-41.7, -27.2, -27.0]}, {"atom": "Hf37", "isotope": "Hf-177", "isotropic": 22.4, "principal_values": [17.2, 17.9, 32.0]}], "localised_orbitals": [{"eV": 1.99, "spin": "up", "filling": 1.0, "share_on_the_near_atoms": 0.92, "largest_shares": {"H263": 0.28}}, {"eV": 4.19, "spin": "down", "filling": 0.0, "share_on_the_near_atoms": 0.9, "largest_shares": {"H262": 0.29, "H263": 0.23, "Zr41": 0.09, "Hf46": 0.04}}, {"eV": 5.51, "spin": "up", "filling": 0.0, "share_on_the_near_atoms": 0.4, "largest_shares": {"Zr32": 0.07, "Zr35": 0.06, "Zr44": 0.05}}], "included_correction_for_periodic_images_eV": 0.03}, {"charge": "0", "net_spin_moment_mu_B": 0, "atoms": [{"atom": "H262", "bonds_angstrom": {"Si169": 1.483}}, {"atom": "H263", "bonds_angstrom": {"Hf46": 2.096, "Zr41": 2.227, "Hf37": 2.286}, "bond_angles_degrees": [102.6, 107.9, 149.5], "iao_charge": -0.35}, {"atom": "Hf46", "bonds_angstrom": {"O243": 1.929, "O117": 1.989, "O225": 2.075, "H263": 2.096, "O233": 2.106, "O98": 2.352, "O103": 2.5}, "iao_charge": 1.47, "iao_charge_in_the_clean_stack": 1.56}, {"atom": "Zr41", "bonds_angstrom": {"O120": 2.044, "O92": 2.08, "O107": 2.081, "O214": 2.086, "O190": 2.117, "H263": 2.227, "O241": 2.342}, "iao_charge": 1.56, "iao_charge_in_the_clean_stack": 1.62}, {"atom": "Hf37", "bonds_angstrom": {"O80": 2.038, "O83": 2.048, "O98": 2.09, "O107": 2.132, "O118": 2.206, "O66": 2.206, "H263": 2.286}, "iao_charge": 1.5, "iao_charge_in_the_clean_stack": 1.55}, {"atom": "Si169", "bonds_angstrom": {"H262": 1.483, "O254": 1.584, "O233": 1.617, "O214": 1.623}, "bond_angles_degrees": [104.4, 105.6, 106.5, 109.2, 111.2, 118.8], "iao_charge": 1.5, "iao_charge_in_the_clean_stack": 1.77}, {"atom": "O242", "bonds_angstrom": {"Si154": 1.65, "Zr44": 2.171, "Hf50": 2.253}, "bond_angles_degrees": [108.2, 121.0, 125.4], "iao_charge": -0.87, "iao_charge_in_the_clean_stack": -0.88}], "distances_across_the_defect_angstrom": {"Zr41–Hf37": 3.52, "Hf46–Hf37": 3.54, "Hf46–Zr41": 4.17}, "new_bonds_angstrom": {"Hf37–H263": 2.29, "Zr41–H263": 2.23, "Hf46–H263": 2.1, "Si169–H262": 1.48}, "broken_bonds_angstrom": {"Si169–O242": 2.76}, "largest_move_of_a_host_atom_angstrom": {"within 5 Å": 0.83}, "included_correction_for_periodic_images_eV": 0.0}, {"charge": "−1", "net_spin_moment_mu_B": 1, "atoms": [{"atom": "H262", "bonds_angstrom": {"Si169": 1.493}}, {"atom": "H263", "bonds_angstrom": {"Hf46": 2.08, "Zr41": 2.195, "Hf37": 2.233}, "bond_angles_degrees": [104.5, 109.7, 144.7], "iao_charge": -0.34}, {"atom": "Hf46", "bonds_angstrom": {"O243": 1.93, "O117": 1.99, "H263": 2.08, "O225": 2.083, "O233": 2.11, "O98": 2.334, "O103": 2.469}, "iao_charge": 1.47, "iao_charge_in_the_clean_stack": 1.56}, {"atom": "Zr41", "bonds_angstrom": {"O214": 2.12, "O120": 2.157, "O107": 2.158, "H263": 2.195, "O190": 2.206, "O92": 2.263, "O241": 2.313}, "iao_charge": 1.25, "iao_charge_in_the_clean_stack": 1.62}, {"atom": "Hf37", "bonds_angstrom": {"O80": 2.047, "O83": 2.057, "O98": 2.098, "O107": 2.1, "O118": 2.203, "O66": 2.219, "H263": 2.233}, "iao_charge": 1.49, "iao_charge_in_the_clean_stack": 1.55}, {"atom": "Si169", "bonds_angstrom": {"H262": 1.493, "O254": 1.585, "O214": 1.611, "O233": 1.614}, "bond_angles_degrees": [102.9, 105.0, 107.5, 109.2, 111.2, 119.8], "iao_charge": 1.51, "iao_charge_in_the_clean_stack": 1.77}, {"atom": "O242", "bonds_angstrom": {"Si154": 1.646, "Zr44": 2.174, "Hf50": 2.266}, "bond_angles_degrees": [107.5, 120.7, 125.4], "iao_charge": -0.88, "iao_charge_in_the_clean_stack": -0.88}], "distances_across_the_defect_angstrom": {"Zr41–Hf37": 3.5, "Hf46–Hf37": 3.53, "Hf46–Zr41": 4.07}, "new_bonds_angstrom": {"Hf37–H263": 2.23, "Zr41–H263": 2.2, "Hf46–H263": 2.08, "Si169–H262": 1.49}, "broken_bonds_angstrom": {"Si169–O242": 2.72}, "largest_move_of_a_host_atom_angstrom": {"within 5 Å": 0.8, "beyond": 0.21}, "hirshfeld_spins": {"Zr41": 0.59, "Hf48": 0.1}, "hyperfine_couplings_MHz": [{"atom": "Zr41", "isotope": "Zr-91", "isotropic": 52.1, "principal_values": [22.6, 56.0, 77.6]}, {"atom": "O241", "isotope": "O-17", "isotropic": -21.4, "principal_values": [-24.5, -20.0, -19.6]}, {"atom": "O107", "isotope": "O-17", "isotropic": -11.2, "principal_values": [-21.6, -6.4, -5.5]}, {"atom": "H263", "isotope": "H-1", "isotropic": -6.8, "principal_values": [-14.6, -9.8, 4.0]}], "localised_orbitals": [{"eV": 4.37, "spin": "up", "filling": 1.0, "share_on_the_near_atoms": 0.78, "largest_shares": {"Zr41": 0.5}}], "included_correction_for_periodic_images_eV": 0.04}, {"charge": "−2", "net_spin_moment_mu_B": 0, "atoms": [{"atom": "H262", "bonds_angstrom": {"Zr41": 1.893, "Hf48": 1.983}, "bond_angles_degrees": [106.7]}, {"atom": "H263", "bonds_angstrom": {"Zr41": 2.093, "Hf46": 2.097, "Hf37": 2.19}, "bond_angles_degrees": [106.5, 109.3, 133.6], "iao_charge": -0.29}, {"atom": "Hf46", "bonds_angstrom": {"O243": 1.941, "O117": 2.018, "H263": 2.097, "O225": 2.099, "O233": 2.101, "O98": 2.267, "O103": 2.446}, "iao_charge": 1.46, "iao_charge_in_the_clean_stack": 1.56}, {"atom": "Zr41", "bonds_angstrom": {"H262": 1.893, "H263": 2.093, "O214": 2.122, "O107": 2.149, "O190": 2.296, "O120": 2.33, "O92": 2.359, "O241": 2.364}, "iao_charge": 1.25, "iao_charge_in_the_clean_stack": 1.62}, {"atom": "Hf37", "bonds_angstrom": {"O98": 2.046, "O80": 2.054, "O107": 2.089, "O83": 2.092, "H263": 2.19, "O118": 2.2, "O66": 2.244}, "iao_charge": 1.5, "iao_charge_in_the_clean_stack": 1.55}, {"atom": "Si169", "bonds_angstrom": {"O254": 1.624, "O214": 1.655, "O233": 1.671}, "bond_angles_degrees": [101.3, 102.7, 113.1], "iao_charge": 1.08, "iao_charge_in_the_clean_stack": 1.77}, {"atom": "O242", "bonds_angstrom": {"Si154": 1.634, "Zr44": 2.161, "Hf50": 2.239}, "bond_angles_degrees": [107.2, 121.9, 127.2], "iao_charge": -0.87, "iao_charge_in_the_clean_stack": -0.88}], "distances_across_the_defect_angstrom": {"Zr41–Hf37": 3.43, "Hf46–Hf37": 3.5, "Hf46–Zr41": 3.85}, "new_bonds_angstrom": {"Zr31–O130": 2.49, "Hf37–H263": 2.19, "Zr41–H262": 1.89, "Zr41–H263": 2.09, "Zr42–O199": 2.33, "Hf46–H263": 2.1, "Hf48–H262": 1.98, "Hf49–O250": 2.48}, "broken_bonds_angstrom": {"Si169–O242": 3.0}, "largest_move_of_a_host_atom_angstrom": {"within 5 Å": 1.04, "beyond": 0.68}, "localised_orbitals": [{"eV": 1.05, "spin": "both", "filling": 1.0, "share_on_the_near_atoms": 0.85, "largest_shares": {"H262": 0.34, "H263": 0.14, "O241": 0.08, "Zr41": 0.07}}, {"eV": 2.77, "spin": "both", "filling": 1.0, "share_on_the_near_atoms": 0.86, "largest_shares": {"Si169": 0.4, "Zr41": 0.12, "O214": 0.09, "H262": 0.09}}], "included_correction_for_periodic_images_eV": 0.12}], "hydrogen's_vibrations_in_r²SCAN": {"charge": "+4", "stretches_with_only_that_bond's_atoms_moving_per_cm": [{"bond": "O135–H263", "length_angstrom": 0.964, "with_H": {"harmonic": 3781, "anharmonic_fundamental": 3609}, "with_D": {"harmonic": 2753, "anharmonic_fundamental": 2660}}], "harmonic_modes_of_its_H_with_all_other_atoms_held_per_cm": [404, 739, 791, 889, 3588, 3672], "their_zero_point_energy_eV": {"H": 0.625, "D": 0.442}}, "higher_forms_with_the_passivant": {"charge +4": {"r²SCAN": [{"eV_higher": 0.42, "net_spin_moment_mu_B": 0, "new_bonds_angstrom": {"Zr31–O130": 2.35, "Zr41–O243": 2.22, "Zr42–O199": 2.38, "Hf46–O83": 2.11, "Hf48–O250": 2.33, "O225–H263": 0.97, "O243–H262": 0.97}, "broken_bonds_angstrom": {"Hf26–O83": 3.32, "Zr31–O117": 2.84, "Zr42–O243": 3.66, "Zr45–O225": 3.72}}, {"eV_higher": 0.66, "net_spin_moment_mu_B": 0, "new_bonds_angstrom": {"Zr31–O130": 2.29, "Hf37–O243": 2.24, "Zr41–O243": 2.09, "Zr42–O199": 2.36, "Zr45–O135": 2.71, "Zr45–O244": 2.68, "Hf48–O250": 2.42, "Hf49–O106": 2.51, "O83–H263": 0.97, "O92–H262": 0.97}, "broken_bonds_angstrom": {"Zr25–O79": 3.01, "Zr31–O117": 3.21, "Zr42–O243": 3.68, "Zr45–O225": 3.76}}, {"eV_higher": 0.85, "net_spin_moment_mu_B": 0, "new_bonds_angstrom": {"Zr31–O130": 2.37, "Hf37–O243": 2.43, "Zr41–O243": 2.06, "Zr42–O199": 2.43, "Zr45–O244": 2.78, "Hf46–O83": 2.22, "Hf48–O250": 2.39, "O92–H263": 0.97, "O225–H262": 0.97}, "broken_bonds_angstrom": {"Hf26–O83": 2.9, "Zr31–O117": 2.92, "Zr42–O243": 3.58, "Zr45–O225": 3.76}}]}, "charge +2": {"r²SCAN": [{"eV_higher": 0.04, "net_spin_moment_mu_B": 0, "new_bonds_angstrom": {"Zr31–H262": 2.37, "Hf37–H263": 2.39, "Hf38–H262": 2.24, "Zr41–H263": 2.15, "Hf46–H263": 2.05, "O130–H262": 0.98}}, {"eV_higher": 0.08, "net_spin_moment_mu_B": 0, "new_bonds_angstrom": {"Hf37–H262": 2.39, "Hf37–H263": 2.28, "Zr41–H263": 2.21, "Hf46–H263": 2.1, "O51–H262": 0.98}}, {"eV_higher": 0.13, "net_spin_moment_mu_B": 0, "new_bonds_angstrom": {"Zr41–H263": 2.2, "Zr42–H262": 2.21, "Hf46–H263": 2.1, "O98–H262": 1.0}, "broken_bonds_angstrom": {"Hf46–O98": 3.16}}, {"eV_higher": 0.23, "net_spin_moment_mu_B": 0, "new_bonds_angstrom": {"Zr41–H263": 2.19, "Zr42–O199": 2.23, "Hf46–H263": 2.09, "O98–H262": 1.0}, "broken_bonds_angstrom": {"Zr42–O98": 3.03, "Zr42–O118": 2.86, "Hf46–O98": 2.97}}, {"eV_higher": 0.27, "net_spin_moment_mu_B": 0, "new_bonds_angstrom": {"Hf37–H263": 2.38, "Zr41–H263": 2.18, "Zr42–O199": 2.29, "Zr42–H262": 2.31, "Hf46–H263": 2.1, "O98–H262": 0.98}, "broken_bonds_angstrom": {"Zr42–O98": 3.11}}, {"eV_higher": 0.55, "net_spin_moment_mu_B": 0, "new_bonds_angstrom": {"Hf37–H263": 2.17, "Zr41–H263": 2.26, "Hf46–H263": 2.11, "O80–H262": 0.99}}, {"eV_higher": 1.32, "net_spin_moment_mu_B": 0, "new_bonds_angstrom": {"O83–H263": 0.97, "O135–H262": 0.97}}, {"eV_higher": 1.67, "net_spin_moment_mu_B": 0, "new_bonds_angstrom": {"Zr31–O130": 2.39, "Zr42–O199": 2.39, "O83–H262": 0.98, "O225–H263": 0.97}, "broken_bonds_angstrom": {"Zr42–O98": 2.93, "Zr45–O225": 3.24}}, {"eV_higher": 1.89, "net_spin_moment_mu_B": 0, "new_bonds_angstrom": {"Hf50–H262": 2.38, "O92–H262": 0.98, "O135–H263": 0.97}}, {"eV_higher": 2.03, "net_spin_moment_mu_B": 0, "new_bonds_angstrom": {"Zr35–H263": 2.24, "Hf50–H263": 2.42, "O92–H263": 0.98, "O243–H262": 0.97}}]}, "charge +1": {"r²SCAN": [{"eV_higher": 0.3, "net_spin_moment_mu_B": 1, "new_bonds_angstrom": {"Hf37–H263": 2.22, "Zr41–H263": 2.29, "Hf46–H263": 2.09, "O98–H262": 0.97}, "broken_bonds_angstrom": {"Hf46–O98": 3.15}}]}, "charge 0": {"r²SCAN": [{"eV_higher": 0.43, "net_spin_moment_mu_B": 0, "new_bonds_angstrom": {"Zr31–O130": 2.39, "Hf37–H263": 2.28, "Zr41–H262": 1.97, "Zr41–H263": 2.14, "Zr42–O199": 2.33, "Hf46–H263": 2.08, "Hf48–H262": 2.07, "Hf49–O250": 2.44}, "broken_bonds_angstrom": {"Zr41–O241": 3.37}}, {"eV_higher": 0.46, "net_spin_moment_mu_B": 0, "new_bonds_angstrom": {"Hf37–H263": 2.12, "Zr41–H262": 2.13, "Zr41–H263": 2.32, "Hf46–H262": 2.14, "Hf46–H263": 2.08}}, {"eV_higher": 0.93, "net_spin_moment_mu_B": 0, "new_bonds_angstrom": {"Zr31–O130": 2.32, "Hf37–H263": 2.39, "Zr41–H263": 2.14, "Zr42–O199": 2.39, "Zr43–H262": 1.96, "Hf46–H263": 2.08, "Hf48–H262": 1.93, "Hf49–O106": 2.51}, "broken_bonds_angstrom": {"Zr42–O98": 2.84, "Hf48–O118": 2.98}}, {"eV_higher": 3.53, "net_spin_moment_mu_B": 0, "new_bonds_angstrom": {"Hf50–O92": 2.3, "O135–H263": 0.96, "O243–H262": 0.97}}, {"eV_higher": 3.64, "net_spin_moment_mu_B": 0, "new_bonds_angstrom": {"Hf37–H263": 1.82, "Hf46–H263": 1.81, "O98–H262": 0.97}, "broken_bonds_angstrom": {"Hf46–O98": 3.34}}, {"eV_higher": 3.86, "net_spin_moment_mu_B": 0, "new_bonds_angstrom": {"Zr41–Hf46": 3.66, "Hf50–O92": 2.3, "O135–H262": 0.96, "O225–H263": 0.97}}, {"eV_higher": 5.22, "net_spin_moment_mu_B": 0, "new_bonds_angstrom": {"Zr41–Hf46": 3.68, "Hf50–O92": 2.42, "O83–H263": 0.97, "O225–H262": 0.97}}, {"eV_higher": 5.25, "net_spin_moment_mu_B": 0, "new_bonds_angstrom": {"O83–H262": 0.97, "O241–H263": 0.98}, "broken_bonds_angstrom": {"Zr41–O241": 3.4}}]}, "charge −1": {"r²SCAN": [{"eV_higher": 0.3, "net_spin_moment_mu_B": 1, "new_bonds_angstrom": {"Hf37–H262": 2.07, "Zr41–H262": 2.15, "Zr41–H263": 2.08, "Hf46–H262": 2.08, "Hf46–H263": 2.07}, "broken_bonds_angstrom": {"Hf46–O98": 2.86}}, {"eV_higher": 1.31, "net_spin_moment_mu_B": 1, "new_bonds_angstrom": {"Zr31–O130": 2.45, "Hf37–H263": 2.25, "Zr41–H262": 1.94, "Zr41–H263": 2.17, "Zr42–O199": 2.36, "Hf46–H263": 2.09, "Hf48–H262": 2.04, "Hf49–O250": 2.58}, "broken_bonds_angstrom": {"Si169–O242": 2.72}}]}, "charge −2": {"r²SCAN": [{"eV_higher": 0.27, "net_spin_moment_mu_B": 0, "new_bonds_angstrom": {"Hf37–H263": 2.14, "Zr41–H262": 2.01, "Zr41–H263": 2.04, "Hf46–H262": 2.04, "Hf46–H263": 2.05}, "broken_bonds_angstrom": {"Hf46–O103": 2.93}}]}}, "charges_tried_and_not_held_with_the_passivant": {"HSE06": {"+3": "an electron lay in the stack's own empty states, wholly or in part"}, "r²SCAN": {"+3": "an electron lay in the stack's own empty states, wholly or in part"}}, "run_times": ["r²SCAN relaxation in our DFT code, 33 runs (260 to 262 atoms): 116 to 2,185 s each on 16 vCPUs (AMD EPYC, AMD EPYC 9755, AMD EPYC 9R45, Intel Xeon, Intel Xeon 6975P-C, Intel Xeon Platinum 8488C).", "search of the defect's forms with the learned potential PET-MAD, 6 runs (260 to 262 atoms): 179 to 385 s each on 16 vCPUs (AMD EPYC, Intel Xeon).", "r²SCAN single point with a search for lower states in our DFT code, 11 runs (260 to 262 atoms): 239 to 1,577 s each on 16 vCPUs (AMD EPYC, AMD EPYC 9755, Intel Xeon, Intel Xeon 6975P-C, Intel Xeon Platinum 8488C).", "r²SCAN rough single points on the proposed forms in our DFT code, 17 runs (260 to 262 atoms): 110 to 697 s each on 16 vCPUs (AMD EPYC, AMD EPYC 9755, Intel Xeon, Intel Xeon 6975P-C).", "relaxations with a learned potential, and not DFT, 27 runs (260 to 262 atoms): 6 to 24 s each on one shared H100.", "HSE06 relaxation in our DFT code, 5 runs (261 to 262 atoms): 552 to 1,072 s each on 16 vCPUs (AMD EPYC, Intel Xeon).", "HSE06 single point with a search for lower states in our DFT code (261 atoms): 51 s on one H200.", "HSE06 relaxation in our DFT code, 14 runs (260 to 262 atoms): 23 to 65 s each on one H100.", "HSE06 single point with a search for lower states in our DFT code, 11 runs (260 to 262 atoms): 48 to 85 s each on one H100.", "HISS single point with a search for lower states in our DFT code, 12 runs (260 to 262 atoms): 66 to 146 s each on one H100.", "TASK single point with a search for lower states in our DFT code, 11 runs (260 to 262 atoms): 17 to 36 s each on one H100.", "TASK single point with a search for lower states in our DFT code (261 atoms): 261 s on 16 vCPUs (AMD EPYC).", "r²SCAN relaxation in our DFT code, 53 runs (261 to 262 atoms): 12 to 40 s each on one H100.", "r²SCAN single point with a search for lower states in our DFT code, 6 runs (262 atoms): 17 to 26 s each on one H100.", "r²SCAN displacements of hydrogen in our DFT code (262 atoms): 1,328 s on 16 vCPUs (AMD EPYC 9755).", "HSE06 relaxation in our DFT code, 3 runs (262 atoms): 1,800 to 3,422 s each on 32 vCPUs (Intel Xeon).", "HSE06 single point with a search for lower states in our DFT code, 3 runs (262 atoms): 1,405 to 2,190 s each on 32 vCPUs (Intel Xeon)."]}